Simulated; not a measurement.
{"formula": "Zr2Sb", "space_group": "C2/m", "property": "optical response and colour of a metal", "method": {"name": "r²SCAN", "program": "dft", "known_error": "In our tests on 21 metals, its reflectance near 633 nm missed the measured one by 4 percentage points in the median, but by 19 to 28 in copper, TiN and AuAl₂, and in an earlier test by 38 in VN."}, "notes": ["The spectrum is that of independent particles, without local fields or spin–orbit coupling. The free electrons' damping isn't calculated, but taken as 0.1 eV. The transitions between bands are smeared by 0.1 eV, and their lifetimes, which would smooth peaks and dips, are left out.", "A reflectance is a flat surface's at normal incidence, and the colour is that of its mirror reflection in daylight. They and ε are means over polarisations. The film is free-standing and has that mean ε, and the sunlight is AM1.5G. The sphere is far smaller than the wavelength, and a value for a range is a mean over photon energy.", "The lowest plasmon is taken as the first energy at which ε₁ rises through zero with an ε₂ under 2, or under 5 if that zero is sharp. The strongest peak of energy loss can lie far higher. Over 8 eV ε₁ often grazes zero, so the plasmon can be many eV wide, and another zero could have counted. Its energy hasn't been tested against measurement."], "caution": "The crystal's structure or ground state is in some doubt; see the notes after the results.", "structure": {"cell": {"a": 5.789, "b": 5.786, "c": 8.12, "beta": 90.73}, "sites": [["Zr", "4g", 0, 0.2496, 0], ["Zr", "4i", 0.2419, 0, 0.6337], ["Sb", "4i", 0.2549, 0, 0.2713]], "relaxed_in": "r²SCAN", "starting_structure": "a calculated one from the Alexandria database"}, "values": {"unscreened_plasma_energy_of_free_electrons_eV": 3.73, "least_unscreened_plasma_energy_over_polarisations_eV": 2.25, "polarisation_of_plasmon_and_onset": "in the direction in which the crystal conducts best", "lowest_plasmon_eV": 17.01, "interband_onset_eV": null, "reflectance_percent": {"450 nm": 50, "550 nm": 52, "633 nm": 52, "650 nm": 52}, "permittivity_at_633_nm": {"ε1": 2.8, "ε2": 20}, "interband_ε2": {"0.5 eV": 54, "0.75 eV": 32, "1 eV": 27, "1.25 eV": 23, "1.5 eV": 20, "2 eV": 20, "3 eV": 12, "5 eV": 9.3}, "colour_CIELAB": {"L*": 77, "a*": -1, "b*": 2, "C*": 2}, "sunlight_absorbed_by_an_opaque_piece_percent": 45, "daylight_through_a_10_nm_film_percent": 23, "width_of_hyperbolic_range_eV": 0.0, "absorption_of_a_small_sphere_in_water_um2_per_um3": {"400 to 700 nm": 15, "700 to 1350 nm": 6.1}, "mean_interband_ε2_from_800_to_2500_nm": 29}, "ground_state": {"method": "r²SCAN", "program": "dft", "energy_above_hull_meV_per_atom": 13, "magnetic_order": "none"}, "notes_on_the_results": {"notes": ["The free electrons' plasma energy is 3.73 eV (4.3 along a, 4.2 along b and 2.2 along c). The plasmon is given for light polarised in the direction in which the crystal conducts best. That polarisation's ε₁ first rises through zero at 1.40 eV, but with an ε₂ of 18 that is too damped to count as a plasmon. The lowest zero that is sharp, or has little loss, is the plasmon at 17.01 eV.", "Up to 8 eV, the mean ε₂ of the transitions between bands has a local peak of 12 at 5.7 eV. For light polarised in the direction in which the crystal conducts best, the ε₂ of the transitions between bands is already over 1 at 0.3 eV, the lowest energy that is looked at, so no onset is given. A clear window, in which it stays under 1 just above the plasmon, is looked for only where the plasmon lies under 5 eV.", "At 633 nm, depending on the polarisation, the reflectance runs from 51 to 53%, a contrast of 2 points.", "The absorption of a small sphere of it in water has no strong, clear peak between 0.5 and 5 eV, but rises to 45 μm² per μm³ by 5 eV. The sphere's plasmon needs ε₁ near −3.5 and a small ε₂.", "From 2.69 eV to 4.28 eV, ε₁ is negative for one polarisation and positive for another, and that is the widest of several such stretches. But to count as hyperbolic it has to be larger in size than ε₂ in both, and no such range is 0.05 eV wide. Within that stretch it comes nearest at 3.34 eV, where ε is −1.2 + 9.3i nearly perpendicular to the ab plane and 1.7 + 14i along b.", "The remaining notes are on the crystal's structure and ground state.", "The crystal lies 13 meV per atom above another structure of this formula, one from the Materials Project in space group I4/mmm."]}, "run_times": {"this_property": ["r²SCAN single point with independent-particle optics (6 atoms, 432 k-points, 99 bands, k·p interpolation between the k-points): 2.1 min on 4 vCPUs (Intel Xeon)."]}}